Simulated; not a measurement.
{"formula": "Sb2F7", "space_group": "P2_1/m", "property": "surface energy and band edges", "of": {"face": "(0 1 1)", "termination": "half a plane of F, with half a plane of F at 0.40 Å and F at 0.81 Å beneath it as cut"}, "method": {"name": "r²SCAN+rVV10 on a slab, with HSE06 for the band edges that are marked so", "program": "dft", "known_error": "In our tests on ten faces, ionisation energies were on average 0.4 eV off in HSE06 and 0.8 in r²SCAN, and up to 1.1 and 1.7 too low (MgO), and seven faces' affinities 0.3 and 0.4 eV off on average, and up to 0.9 and 1.2; the surface energy is untested."}, "notes": ["Layers, chains or molecules can stay where the learned potential left them, with forces under the limit, so the outer atoms' moves are unsure.", "The cut isn't flat, but goes round some atoms.", "The cut breaks 2.8 Sb–F (2.22 Å) bonds per nm², besides 5.7 Sb–F (2.76 Å) contacts, for the two new faces together.", "The slab is bare and stoichiometric. A learned potential (PET-OMat) chose its cut and starting positions, from which r²SCAN+rVV10 relaxed it, with its middle held. A reconstruction may have been missed.", "The values leave out spin–orbit coupling.", "The remaining notes are on the crystal's structure and ground state.", "The gap of a halide in r²SCAN+rVV10 is typically 25 to 35% too narrow, by our tests."], "structure": {"cell": {"a": 4.664, "b": 10.726, "c": 10.687, "beta": 95.44}, "sites": [["Sb", "2e", 0.0788, 0.25, 0.4776], ["Sb", "2e", 0.6478, 0.25, 0.0795], ["Sb", "4f", 0.3055, 0.5608, 0.2274], ["F", "2e", 0.3424, 0.25, 0.624], ["F", "2e", 0.3667, 0.25, 0.935], ["F", "2e", 0.8087, 0.25, 0.3344], ["F", "2e", 0.8511, 0.25, 0.7868], ["F", "4f", 0.0905, 0.0091, 0.7829], ["F", "4f", 0.1367, 0.6246, 0.4476], ["F", "4f", 0.2434, 0.5803, 0.0414], ["F", "4f", 0.2955, 0.1241, 0.4062], ["F", "4f", 0.367, 0.129, 0.1512]], "relaxed_in": "r²SCAN+rVV10", "starting_structure": "a calculated one from the Materials Project", "slab": {"atoms": 108, "thickness_A": 22.7, "surface_cell": {"a": 4.66, "b": 15.14, "gamma": 93.8}}}, "values": {"surface_energy_J_per_m2": 0.27, "ionisation_energy_eV": 8.7, "electron_affinity_eV": 4.23, "ionisation_energy_hse06_eV": 9.26, "electron_affinity_hse06_eV": 3.91, "gap_at_face_eV": 4.47, "tensile_surface_stress_averaged_over_directions_N_per_m": 0.1, "outer_atoms_move_out_from_slab_middle_A": {"F": -0.2}}, "ground_state": {"method": "r²SCAN+rVV10", "program": "dft", "energy_above_hull_meV_per_atom": 0, "magnetic_order": "none"}, "notes_on_the_results": {"notes": ["Another cut of this face gives 0.36 J/m²."]}, "run_times": {"this_property": ["The learned potential PET-OMat, first guess at the structure, which DFT may not use (36 atoms): 20 s on 4 vCPUs (AMD EPYC).", "The learned potential PET-OMat, screening and relaxations of candidate slabs, 4 runs: from 2.4 min (at most 128 atoms, 1 face) to 22 min (at most 128 atoms, 12 faces) on 16 vCPUs (AMD EPYC), summing to 38 min.", "r²SCAN+rVV10 relaxation in a fixed cell, 8 runs (cell with vacuum): from 30 s (36 atoms, 8 k-points, 9 steps) to 2.4 min (108 atoms, 8 k-points, 11 steps) on 16 vCPUs (AMD EPYC), summing to 12 min.", "r²SCAN+rVV10 single point, 15 runs: from 10 s (36 atoms, 30 k-points) to 75 s (180 atoms, 4 k-points, cell with vacuum) on 16 vCPUs (AMD EPYC), summing to 7.1 min.", "r²SCAN+rVV10 single point with band energies, 5 runs: from 9 s (36 atoms, 20 k-points, bands at 1 k-point) to 3.1 min (180 atoms, 4 k-points, bands at 12 k-points, cell with vacuum) on 16 vCPUs (AMD EPYC), summing to 8.4 min.", "r²SCAN+rVV10 single point with band energies (36 atoms, 12 k-points, bands at 1 k-point): 10 s on 4 vCPUs (AMD EPYC).", "HSE06 single point (36 atoms, 12 k-points): 26 s on 16 vCPUs (AMD EPYC).", "HSE06 single point, 4 runs (cell with vacuum): from 40 s (36 atoms, 6 k-points) to 2.4 min (108 atoms, 2 k-points) on 16 vCPUs (AMD EPYC), summing to 6.2 min.", "Together these used 19 vCPU-hours.", "These runs were for 4 cuts of its faces together."]}}